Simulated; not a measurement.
{"formula": "Y3Al5O12", "space_group": "Ia-3d", "property": "electric field gradients and quadrupole couplings", "method": {"name": "r²SCAN", "program": "dft", "known_error": "In our tests on 74 crystals, 83 quadrupole couplings of various elements lay typically 10% from the measured ones, and within 25% four times in five, though small ones can be far off."}, "notes": ["The gradients are for atoms at rest. Vzz is the tensor's principal value of largest size. A coupling is the size of eQVzz/h, for the isotope's tabulated quadrupole moment Q (Stone, IAEA, INDC(NDS)-0833, 2021). A site's number counts its element's sites in the structure's order.", "The remaining notes are on the crystal's structure and ground state.", "The gap in r²SCAN is typically 20 to 30% too narrow, by our tests."], "caution": "Some of these results are doubtful; see the notes after them.", "values": {"sites": {"Y": {"Vzz_1e21_V_per_m2": -7.36, "asymmetry": 0.46}, "Al1": {"Vzz_1e21_V_per_m2": -0.114, "asymmetry": 0.0, "Vzz_axis": "along ⟨111⟩", "isotope": "27Al", "quadrupole_coupling_size_MHz": 0.403, "highest_NQR_line_MHz": 0.121}, "Al2": {"Vzz_1e21_V_per_m2": -1.45, "asymmetry": 0.0, "Vzz_axis": "along ⟨100⟩", "isotope": "27Al", "quadrupole_coupling_size_MHz": 5.13, "highest_NQR_line_MHz": 1.54}, "O": {"Vzz_1e21_V_per_m2": 2.62, "asymmetry": 0.88, "isotope": "17O", "quadrupole_coupling_size_MHz": 1.62, "highest_NQR_line_MHz": 0.437}}}, "structure": {"cell": {"a": 12.01}, "sites": [["Y", "24c", 0.125, 0, 0.25], ["Al", "16a", 0, 0, 0], ["Al", "24d", 0.375, 0, 0.25], ["O", "96h", 0.0307, 0.0504, 0.6489]], "relaxed_in": "r²SCAN", "starting_structure": "a measured one from the Crystallography Open Database"}, "ground_state": {"method": "r²SCAN", "program": "dft", "energy_above_hull_meV_per_atom": 0, "magnetic_order": "none"}, "notes_on_the_results": {"notes": ["By Löwdin's projections, Al1's p orbital along the axis of Vzz holds 0.44 electrons, and the two across it 0.42 each on average; Al2's p orbital along the axis of Vzz holds 0.44 electrons, and the two across it 0.40 each on average. These counts move charge from anions to cations, so they compare only between sites with like neighbours, and to about 0.03 electron. So small an imbalance says little about the gradient.", "Where the asymmetry is near 1, Vzz's sign and axis say little."]}, "run_times": {"this_property": ["r²SCAN single point with electric field gradients (80 atoms, 4×4×4 k-mesh): 11 s on 16 vCPUs (AMD EPYC).", "r²SCAN single point (80 atoms, 4×4×4 k-mesh): 24 s on 16 vCPUs (Intel Xeon).", "Together these used 9.3 vCPU-minutes."]}}